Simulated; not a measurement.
{"formula": "BaPtSeO6", "space_group": "P312", "property": "spin–orbit splittings at the band edges", "method": {"name": "r²SCAN with spin–orbit coupling", "program": "dft", "known_error": "In our tests on 11 semiconductors with no atom heavier than tellurium, r²SCAN's split-off energies were typically 5% under the measured ones (in Carrier and Wei, arXiv:cond-mat/0403409), while its gaps are usually too narrow, and its spin splittings have had only one test against measurement (Sakano et al., arXiv:1205.3005)."}, "notes": ["The bands, and so the gap, were made self-consistent with spin–orbit coupling, with no atom moved.", "Coordinates of k are in the reciprocal axes of the conventional cell.", "The remaining notes are on the crystal's structure and ground state.", "In our tests on compounds of Rh, Ir, Pd, Pt or Au with oxygen or a halogen, the gap in r²SCAN was typically 30 to 50% narrower than HSE06's, which may itself be too wide.", "With spin–orbit coupling a gap in r²SCAN is usually too narrow, so it needn't be nearer the real one than the gap without."], "values": {"r²SCAN_gap_without_the_coupling_eV": 2.54, "r²SCAN_gap_with_the_coupling_eV": 2.33, "valence_top_at": "near k = (0.33, 0.33, 0.08)", "conduction_bottom_at": "near k = (0.33, 0.33, 0.15)", "valence_spin_splitting_meV": 250, "conduction_spin_splitting_meV": 220}, "structure": {"cell": {"a": 5.087, "c": 5.807}, "sites": [["Ba", "1a", 0, 0, 0], ["Pt", "1d", "1/3", "2/3", 0.5], ["Se", "1f", "2/3", "1/3", 0.5], ["O", "6l", 0.3854, 0.027, 0.679]], "relaxed_in": "r²SCAN", "starting_structure": "a calculated one from the Alexandria database"}, "ground_state": {"method": "r²SCAN", "program": "dft", "energy_above_hull_meV_per_atom": 122, "magnetic_order": "none"}, "notes_on_the_results": {"notes": ["Without the coupling, the valence edge at M has three levels within 873 meV. With it, the second pair of levels there lies 416 meV lower than the first, and the third 1.02 eV lower. The closest fit to one threefold level has a split-off energy of 441 meV. That doesn't count as a value, since levels so far apart may be unrelated, and fit by chance.", "Without the coupling, the conduction edge isn't a threefold level that lies clear of the other bands, so it gets no split-off energy.", "Spins at the valence edge: the band's two branches lie 249 meV apart, with their spins along [0 0 1]. The edge is a valley away from the k-points at which time reversal makes them meet, so it has no linear coefficient. Of such points the band comes nearest to the edge at M, 78 meV lower, near which its branches part by 2αk, with α of 0.31 eV Å roughly along [0 1 0], 0.08 along [2 1 0], and next to nothing at right angles to both.", "Spins at the conduction edge: the band's two branches lie 217 meV apart, with their spins along [0 0 1]. The edge is a valley away from the k-points at which time reversal makes them meet, so it has no linear coefficient. Of such points the band comes nearest to the edge at Γ, 386 meV higher, near which its branches part by 2αk, with α of 0.06 eV Å across [0 0 1] and under 0.05 along it."]}, "run_times": {"this_property": ["r²SCAN+SOC single point with band energies (9 atoms, 81 k-points, with a search for the band edges over many further k-points): 20 s on 16 vCPUs (AMD EPYC)."]}}